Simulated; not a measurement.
{"material": "amorphous Al₇₄B₁₂Ti₉Ca₅ oxide", "family": "silicate glasses and oxynitrides", "design": {"base": "Al", "second": "B", "second_percent": 12, "third": "Ca", "third_percent": 5, "fourth": "Ti", "fourth_percent": 9, "nitrogen": 0}, "nominal_atomic_percent": {"Al": 29.37, "B": 4.76, "Ca": 1.98, "O": 60.32, "Ti": 3.57}, "method": "One cell of this glass, which learned potentials quenched from the melt and DFT then relaxed. One cell's values scatter about the glass's. Springs kept the hot anions from pairing. So fast a quench leaves more disorder than a real glass has, and the composition may really crystallise or unmix. VASP then calculated the cells in r²SCAN+rVV10 at one k-point, without spin. A cell counts as relaxed if no force is over 0.15 eV/Å. A learned potential proposes how the ions follow a strain or a field, and directions in which it slides are pinned. That can leave one cell's modulus a fifth too high. The moduli are Voigt's averages, an upper bound. Neighbours are counted within 1.32 times the cation's usual distance to its three nearest anions, and their means are over the cations. The mean bond length averages each kind of bond's median. The formation energy is from the elements' crystals and molecules, whose runs had their own cutoff and k-meshes, with no correction. The electrons' responses are plain r²SCAN's. The spectrum is of independent electrons on a finer mesh, with the empty bands raised by HSE06's shift. Tauc's line is fitted where α is 30,000 to 200,000 per cm, and no gap is given where it ends well below the cells' lowest transitions. The index is at 633 nm, from ε∞ in a finite field, with that spectrum's dispersion.", "check_against_measurements": {"summary": "Against measurements on dense films and bulk glasses of oxides and oxynitrides, this method's mean error, and its root-mean-square error in a change, were: density 1% low and 5% (45 cases); Young's modulus 18% low and 21% (29 cases); index 1% high and 3% (34 cases); dielectric constant κ 3% low and 37% (76 cases); Tauc gap 13% low and 23% (31 cases, and 1 with no value). Over amorphous materials of all sorts, they were 1% high and 2% for 50 bond lengths, and 1% high and 13% for 53 coordination numbers. No formation energy or thermal conductivity was compared.", "properties": {"density": {"bar": "met", "least_change_taken_as_resolved": "12%"}, "Young's modulus": {"bar": "missed, with an error in a change of 21% (23% among films), against a bar of 11% and 64% for predicting no change", "least_change_taken_as_resolved": "26%"}, "refractive index": {"bar": "missed, with an error in a change of 4.1% among films, against a bar of 3.5% and 19% for predicting no change", "least_change_taken_as_resolved": "7%"}, "dielectric constant κ": {"bar": "missed, with an error in a change of 37% (45% among films), against a bar of 15% and 90% for predicting no change", "least_change_taken_as_resolved": "45%"}, "Tauc gap": {"bar": "missed, with an error in a change of 23%, against a bar of 9% and 39% for predicting no change", "least_change_taken_as_resolved": "26%"}, "mean bond length": {"bar": "missed, with an error in a change of 2.7% among films, against a bar of 2% and 22% for predicting no change", "least_change_taken_as_resolved": "4%"}, "mean coordination number": {"bar": "missed, with an error in a change of 13% (15% among films), against a bar of 10% and 69% for predicting no change", "least_change_taken_as_resolved": "17%"}}}, "atoms_in_the_cell": {"Al": 29, "B": 5, "Ca": 2, "O": 59, "Ti": 3}, "density_g_per_cm3": 3.119, "youngs_modulus_gpa": 130.306, "mean_coordination": 4.487, "mean_bond_length_angstrom": 1.822, "formation_energy_ev_per_atom": -3.139, "static_dielectric_constant": 10.64, "refractive_index": 1.737, "tauc_gap_ev": 3.632, "bulk_modulus_gpa": 110.729, "shear_modulus_gpa": 49.969, "electronic_dielectric_constant": 2.952, "hse06_gap_between_levels_at_gamma_ev": 3.183, "failures": [], "structure_from_the_learned_potential": {"cubic_cell_side_angstrom": 10.218, "positions_angstrom": {"Al": [[5.299, 8.779, 1.498], [5.394, 1.282, 0.104], [5.992, 7.394, 7.148], [9.417, 4.884, 1.953], [7.808, 0.0, 1.746], [3.344, 4.96, 1.55], [3.23, 5.736, 8.452], [6.521, 4.245, 3.366], [2.777, 0.706, 1.641], [6.172, 0.275, 7.199], [8.306, 1.557, 7.876], [6.385, 9.073, 4.371], [9.82, 6.987, 4.878], [5.403, 6.508, 4.239], [7.954, 2.945, 0.703], [3.557, 1.635, 8.604], [0.153, 1.981, 1.595], [3.509, 8.816, 7.824], [2.616, 7.839, 0.422], [5.394, 4.108, 9.769], [1.137, 0.656, 7.516], [2.286, 3.199, 6.101], [7.273, 1.945, 5.029], [7.766, 5.541, 8.36], [0.232, 9.866, 10.193], [3.267, 7.936, 3.176], [7.029, 6.159, 1.219], [2.475, 5.697, 5.16], [9.746, 7.85, 1.614]], "B": [[1.349, 4.013, 3.134], [10.116, 2.539, 4.62], [0.274, 5.923, 8.444], [2.28, 9.244, 5.407], [7.865, 4.84, 5.693]], "Ca": [[0.345, 3.207, 8.945], [10.173, 9.929, 4.105]], "O": [[7.647, 9.444, 3.262], [3.175, 7.514, 9.01], [9.341, 8.498, 5.853], [0.454, 2.759, 3.32], [2.244, 9.021, 4.041], [3.653, 6.605, 4.26], [9.939, 7.803, 3.31], [3.01, 8.458, 6.22], [6.086, 2.802, 0.522], [1.069, 6.478, 5.55], [0.151, 9.617, 8.453], [6.274, 0.244, 5.376], [6.816, 5.174, 9.827], [7.74, 3.844, 4.763], [7.7, 4.247, 1.984], [9.782, 3.571, 0.874], [3.62, 1.526, 0.246], [6.047, 7.496, 0.723], [8.552, 1.559, 1.711], [3.031, 4.837, 6.681], [5.39, 4.829, 4.907], [3.601, 1.418, 3.016], [1.494, 0.071, 5.852], [4.693, 4.236, 2.47], [4.038, 2.725, 5.706], [5.24, 0.954, 8.602], [0.966, 8.3, 0.608], [1.097, 0.502, 2.133], [7.55, 7.249, 7.952], [8.967, 9.272, 0.831], [2.712, 0.042, 8.358], [0.442, 5.129, 3.124], [9.412, 5.063, 8.484], [2.415, 4.092, 4.253], [8.558, 5.931, 5.45], [6.14, 0.057, 1.092], [3.498, 9.185, 1.316], [6.514, 6.068, 2.97], [8.843, 6.4, 1.191], [6.963, 2.025, 6.787], [0.031, 7.21, 8.198], [2.986, 6.742, 1.768], [7.09, 4.731, 6.9], [5.048, 8.465, 3.247], [9.041, 1.661, 4.673], [4.922, 6.008, 7.581], [8.191, 2.53, 9.268], [0.653, 1.341, 10.17], [0.586, 3.087, 5.63], [3.894, 5.016, 10.072], [1.497, 5.377, 8.77], [5.25, 8.913, 7.557], [7.778, 10.034, 7.868], [4.697, 3.369, 8.308], [6.193, 7.593, 5.385], [2.065, 3.831, 1.905], [9.929, 1.647, 7.43], [2.205, 2.323, 7.671], [6.07, 2.469, 3.735]], "Ti": [[4.222, 2.863, 3.76], [9.078, 8.526, 7.603], [5.062, 4.203, 6.651]]}}, "structure_relaxed_by_dft": {"cubic_cell_side_angstrom": 10.219, "positions_angstrom": {"Al": [[5.297, 8.782, 1.499], [5.398, 1.278, 0.1], [5.996, 7.396, 7.148], [9.415, 4.888, 1.942], [7.806, 0.005, 1.745], [3.359, 4.956, 1.554], [3.241, 5.738, 8.456], [6.519, 4.236, 3.361], [2.762, 0.709, 1.632], [6.169, 0.28, 7.2], [8.309, 1.567, 7.868], [6.379, 9.075, 4.372], [9.812, 6.99, 4.882], [5.411, 6.508, 4.24], [7.954, 2.945, 0.697], [3.551, 1.639, 8.612], [0.154, 1.979, 1.604], [3.512, 8.817, 7.834], [2.617, 7.839, 0.426], [5.405, 4.104, 9.762], [1.139, 0.658, 7.517], [2.28, 3.205, 6.099], [7.265, 1.94, 5.028], [7.775, 5.538, 8.363], [0.233, 9.865, 10.187], [3.265, 7.926, 3.182], [7.029, 6.156, 1.221], [2.468, 5.701, 5.166], [9.742, 7.851, 1.611]], "B": [[1.351, 4.011, 3.133], [10.105, 2.546, 4.628], [0.286, 5.929, 8.448], [2.278, 9.244, 5.411], [7.867, 4.833, 5.695]], "Ca": [[0.351, 3.209, 8.948], [10.175, 9.924, 4.11]], "O": [[7.639, 9.452, 3.261], [3.18, 7.514, 9.016], [9.326, 8.505, 5.85], [0.443, 2.769, 3.322], [2.233, 9.007, 4.043], [3.658, 6.595, 4.266], [9.918, 7.797, 3.31], [3.005, 8.459, 6.233], [6.088, 2.799, 0.519], [1.066, 6.494, 5.55], [0.149, 9.625, 8.45], [6.27, 0.246, 5.379], [6.82, 5.175, 9.826], [7.737, 3.836, 4.761], [7.699, 4.25, 1.973], [9.786, 3.567, 0.872], [3.625, 1.527, 0.248], [6.039, 7.488, 0.729], [8.554, 1.561, 1.702], [3.026, 4.841, 6.679], [5.404, 4.83, 4.915], [3.587, 1.406, 3.022], [1.494, 0.081, 5.851], [4.704, 4.236, 2.48], [4.038, 2.73, 5.705], [5.238, 0.959, 8.599], [0.965, 8.3, 0.609], [1.089, 0.508, 2.16], [7.556, 7.244, 7.947], [8.968, 9.276, 0.831], [2.713, 0.044, 8.358], [0.452, 5.134, 3.1], [9.422, 5.068, 8.491], [2.411, 4.092, 4.261], [8.559, 5.929, 5.451], [6.142, 0.053, 1.085], [3.496, 9.189, 1.31], [6.519, 6.064, 2.973], [8.842, 6.403, 1.178], [6.962, 2.033, 6.788], [0.04, 7.216, 8.179], [2.987, 6.735, 1.77], [7.097, 4.721, 6.911], [5.042, 8.465, 3.247], [9.034, 1.656, 4.677], [4.922, 6.008, 7.575], [8.188, 2.542, 9.259], [0.689, 1.336, 10.181], [0.58, 3.098, 5.635], [3.906, 5.011, 10.075], [1.51, 5.382, 8.778], [5.254, 8.914, 7.563], [7.784, 10.042, 7.857], [4.692, 3.372, 8.303], [6.195, 7.597, 5.387], [2.088, 3.812, 1.912], [9.936, 1.656, 7.442], [2.208, 2.324, 7.666], [6.057, 2.464, 3.737]], "Ti": [[4.208, 2.856, 3.755], [9.077, 8.529, 7.6], [5.067, 4.199, 6.649]]}}, "run_times": ["melt and quench on the learned potential PET-MAD-S 1.6 (with VASP's single points, to correct its pressure), 6 runs (98 to 101 atoms): 5,661 to 6,335 s each on 4 vCPUs (AMD EPYC).", "r²SCAN+rVV10 relaxation in VASP, 6 runs (98 to 101 atoms): 235 to 628 s each on 16 vCPUs (AMD EPYC, Intel Xeon).", "r²SCAN response to a field in VASP, 4 runs (98 to 101 atoms): 708 to 2,012 s each on 16 vCPUs (AMD EPYC, Intel Xeon).", "r²SCAN+rVV10 force constants in VASP, 4 runs (98 to 101 atoms): 429 to 602 s each on 16 vCPUs (AMD EPYC, Intel Xeon).", "r²SCAN+rVV10 elastic constants in VASP, 6 runs (98 to 101 atoms): 817 to 1,537 s each on 16 vCPUs (AMD EPYC, Intel Xeon).", "HSE06 levels in VASP, 4 runs (98 to 101 atoms): 142 to 183 s each on 16 vCPUs (AMD EPYC, Intel Xeon).", "r²SCAN optical spectrum in VASP, 4 runs (98 to 101 atoms): 524 to 759 s each on 16 vCPUs (AMD EPYC, Intel Xeon)."]}